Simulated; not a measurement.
{"formula": "C18H22N8O2S2", "space_group": "P-1", "property": "relaxed structure and formation energy", "method": {"name": "r²SCAN+rVV10", "program": "dft", "known_error": "On molecular and organic crystals with hydrogen in our tests, none with a Hubbard U, it put 14 formation energies 0.1 eV per atom below their measured enthalpies, and made volumes 5% too small, on average. Its competing phases and elements may have used any of our builds. Put on one zero, their energies agreed within 0.13 meV per atom in nine of ten, but about one magnetic run in fifty ended in another state."}, "notes": ["The hull is built from a list of measured and predicted phases of these elements, in the same method. Most of those were relaxed by a learned potential and then loosely by DFT, which in a few left the potential's cell as it was.", "The formation energy leaves out zero-point energy, which matters with so much hydrogen.", "The cohesive energy is relative to free atoms, and not to free molecules.", "An organic compound can lie far above the hull and still keep, since its bonds change only over high barriers.", "The groups are judged by their atoms' distances, and leave out bonds to metals.", "A label such as C1 counts that element's sites, in the structure's order.", "The formation energy is relative to graphite, H₂ molecules, O₂ molecules, N₂ molecules and orthorhombic S₈.", "Our list of phases has no other structure of this formula, so none was compared.", "In a crystal of molecules, the gap in r²SCAN+rVV10 was typically 35 to 45% narrower than by G₀W₀ in our tests."], "structure": {"cell": {"a": 7.274, "b": 7.967, "c": 9.518, "alpha": 72.52, "beta": 71.36, "gamma": 67.73}, "sites": [["C", "2i", 0.0971, 0.4623, 0.0288], ["C", "2i", 0.2137, 0.2531, 0.375], ["C", "2i", 0.2291, 0.1471, 0.6442], ["C", "2i", 0.2453, 0.989, 0.7653], ["C", "2i", 0.2478, 0.9527, 0.9189], ["C", "2i", 0.2579, 0.9274, 0.4966], ["C", "2i", 0.259, 0.82, 0.7404], ["C", "2i", 0.2799, 0.5025, 0.908], ["C", "2i", 0.2885, 0.663, 0.358], ["H", "2i", 0.0723, 0.52, 0.1266], ["H", "2i", 0.0752, 0.2721, 0.3423], ["H", "2i", 0.1353, 0.3117, 0.0675], ["H", "2i", 0.1648, 0.6338, 0.4517], ["H", "2i", 0.2409, 0.0453, 0.9845], ["H", "2i", 0.1995, 0.3771, 0.4079], ["H", "2i", 0.2891, 0.4693, 0.8022], ["H", "2i", 0.2776, 0.6416, 0.2535], ["H", "2i", 0.3456, 0.2242, 0.2801], ["H", "2i", 0.422, 0.4203, 0.9443], ["H", "2i", 0.4342, 0.5771, 0.3862], ["O", "2i", 0.2076, 0.3058, 0.648], ["N", "2i", 0.2393, 0.1021, 0.5066], ["N", "2i", 0.2683, 0.7833, 0.6088], ["N", "2i", 0.2605, 0.7777, 0.9835], ["N", "2i", 0.2659, 0.6971, 0.8737], ["S", "2i", 0.2661, 0.9038, 0.3176]], "relaxed_in": "r²SCAN+rVV10", "before_relaxation": {"source": "a measured one from the Crystallography Open Database", "space_group": "P-1", "cell": {"a": 7.433, "b": 8.117, "c": 9.646, "alpha": 71.43, "beta": 72.43, "gamma": 71.36}, "sites": [["C", "2i", 0.0931, 0.4597, 0.0281], ["C", "2i", 0.2237, 0.2625, 0.3891], ["C", "2i", 0.2297, 0.1457, 0.6569], ["C", "2i", 0.2429, 0.9868, 0.7767], ["C", "2i", 0.249, 0.9433, 0.9284], ["C", "2i", 0.2516, 0.9401, 0.5085], ["C", "2i", 0.2538, 0.8258, 0.7501], ["C", "2i", 0.2705, 0.5089, 0.9123], ["C", "2i", 0.2964, 0.6883, 0.3614], ["H", "2i", 0.0778, 0.5001, 0.1164], ["H", "2i", 0.0963, 0.2947, 0.3693], ["H", "2i", 0.1151, 0.3302, 0.0579], ["H", "2i", 0.1994, 0.6467, 0.4457], ["H", "2i", 0.2443, 0.0257, 0.9787], ["H", "2i", 0.2455, 0.3624, 0.4089], ["H", "2i", 0.2787, 0.4795, 0.8203], ["H", "2i", 0.2874, 0.6619, 0.2739], ["H", "2i", 0.3199, 0.2308, 0.3034], ["H", "2i", 0.3869, 0.438, 0.9488], ["H", "2i", 0.4234, 0.6291, 0.3816], ["O", "2i", 0.2135, 0.2978, 0.6616], ["N", "2i", 0.2383, 0.1086, 0.5204], ["N", "2i", 0.2591, 0.7955, 0.6184], ["N", "2i", 0.2621, 0.7713, 0.9906], ["N", "2i", 0.2633, 0.699, 0.88], ["S", "2i", 0.2571, 0.925, 0.3299]]}}, "values": {"formation_energy_eV_per_atom": -0.117, "energy_above_hull_meV_per_atom": 200, "cohesive_energy_eV_per_atom": 4.74, "band_gap_eV": 3.4, "gap_is_direct": false, "least_direct_gap_eV": 3.49, "density_g_per_cm3": 1.57, "volume_Å3_per_atom": 9.1, "magnetic_order": "none", "covalent_groups_of_non_metals_per_formula_unit": {"C18H22N8O2S2": 1}, "dimensions_of_bonding": 0, "is_polar": false, "nearest_neighbours_Å": {"C–H": 1.08, "C–O": 1.22, "C–N": 1.31, "C–C": 1.4, "C–S": 1.75}, "neighbours": {"C1": "2 H at 1.09 and 1.10 Å (107° apart) and 2 C at 1.52 Å (C–C–C 113°)", "C2": "3 H (1 at 1.08 and 2 at 1.09 Å) and 1 N at 1.46 Å", "C3": "1 O at 1.22 Å, 1 C at 1.43 Å and 1 N at 1.43 Å", "C4": "3 C (1 at 1.40, 1 at 1.41 and 1 at 1.43 Å)", "C5": "1 H at 1.08 Å, 1 N at 1.32 Å and 1 C at 1.41 Å (N–C–C 111°)", "C6": "2 N at 1.31 and 1.38 Å (125° apart) and 1 S at 1.75 Å", "C7": "2 N at 1.35 Å and 1 C at 1.40 Å", "C8": "2 H at 1.09 Å (109° apart), 1 N at 1.46 Å and 1 C at 1.52 Å (N–C–C 112°)", "C9": "3 H at 1.09 Å and 1 S at 1.79 Å", "H1, H2, H3, H4, H5, H6, H7, H8, H9, H10 and H11": "1 C at 1.08 to 1.10 Å", "O": "1 C at 1.22 Å", "N1": "3 C (1 at 1.38, 1 at 1.43 and 1 at 1.46 Å)", "N2": "2 C at 1.31 and 1.35 Å (114° apart)", "N3": "1 C at 1.32 Å and 1 N at 1.36 Å (C–N–N 106°)", "N4": "2 C at 1.35 and 1.46 Å and 1 N at 1.36 Å", "S": "2 C at 1.75 and 1.79 Å (100° apart)"}, "lowest_mixture_of_other_formulas": [{"formula": "(NH4)2S", "space_group": "Fm-3m", "share_of_atoms": 0.335, "formation_energy_eV_per_atom": -0.377, "structure_is_from": "OQMD"}, {"formula": "C", "share_of_atoms": 0.301}, {"formula": "NH4CH2O2N", "space_group": "Ibam", "share_of_atoms": 0.211, "formation_energy_eV_per_atom": -0.731, "structure_is_from": "the Materials Project"}, {"formula": "C3H6N6", "space_group": "P2_1/c", "share_of_atoms": 0.128, "formation_energy_eV_per_atom": -0.23}, {"formula": "(NH4)2S5", "space_group": "P2_1/c", "share_of_atoms": 0.024, "formation_energy_eV_per_atom": -0.3, "structure_is_from": "the Materials Project"}], "energy_above_that_mixture_meV_per_atom": 200}, "measured": ["Measured at an unlisted temperature: a = 7.433 Å, b = 8.117 Å, c = 9.646 Å, α = 71.43°, β = 72.43° and γ = 71.36° (Avasthi et al., Acta Crystallographica E, 2002; COD 2201385). The relaxed volume is 7.1% smaller. In the measured cell, the relaxed fractional coordinates put every atom but H within 0.25 Å of its measured place, and every H within 0.45 Å. A measured place of H is often rough, above all where it was found with X-rays, which hardly see H and put it too near the atom that it is bonded to."], "notes_on_the_results": {"notes": ["DFT reaches this structure both by itself and after a learned potential has taken the relaxation's first steps. No distortion of lower symmetry was looked for, except any that an order of spins or orbitals brings, so the crystal may be unstable against one.", "Its volume ends 7% smaller than in the measured structure from which it began. The calculation leaves out thermal and zero-point expansion.", "The strongest bonds, judged by their lengths, form separate C₁₈H₂₂O₂N₈S₂ groups, and the shortest contact between those is H–H at 2.12 Å. Between atoms other than H it is C–C at 3.32 Å.", "No moments survive from a start with parallel spins.", "The band gap is indirect, from the zone-boundary point k = (0.5, 0.5, 0) to the zone-boundary point k = (0.5, 0, 0.5). The least direct gap lies at the zone-boundary point k = (0.5, 0.5, 0). Here k is in the reciprocal axes of the conventional cell."]}, "run_times": {"relaxation_and_ground_state": ["The learned potential PET-MAD, first guess at the structure, which DFT may not use (52 atoms): 41 s on 4 vCPUs (AMD EPYC).", "r²SCAN+rVV10 single point, 2 runs (52 atoms, 3×3×3 k-mesh, spin-polarised): 17 to 18 s each on 16 vCPUs (Intel Xeon).", "r²SCAN+rVV10 relaxation, 5 runs (52 atoms): from 10 s (24 k-points, 2 steps) to 73 s (3×3×3 k-mesh, 18 steps) on 16 vCPUs (Intel Xeon), summing to 2.5 min.", "r²SCAN+rVV10 single point with band energies, 3 runs (52 atoms, 24 k-points): from 13 s (bands at 15 k-points) to 47 s (bands at 92 k-points) on 16 vCPUs (Intel Xeon), summing to 83 s.", "Together these used 74 vCPU-minutes."]}}